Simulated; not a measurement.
{"formula": "Lu2O2(O2)", "space_group": "C2/m", "property": "lattice thermal conductivity", "of": {"temperature_K": 300}, "method": {"name": "the phonons' Boltzmann equation with three-phonon, four-phonon and isotope scattering, and wave-like tunnelling between branches, on forces from r²SCAN", "program": "The DFT code, phono3py 4.13 and FourPhonon 1.3, with our own scripts for the force constants", "known_error": "In our test of r²SCAN near 300 K on 44 crystals that are bonded in three dimensions, it lay typically 13% above single crystals' measured values and 50% above polycrystals', and one in ten was off by a factor of 2."}, "notes": ["The conductivity is a mean over directions, for the perfect lattice as it is at 0 K, whether or not that survives to this temperature.", "The force constants were fitted to the forces in 244 randomly displaced supercells, with Born charges found by perturbation theory with r²SCAN.", "The strongest bonds set the cubic forces' share, which says little of a loosely held atom.", "The carriers' medians are weighted by the heat that each mode carries, and that of the free path needn't be the product of the other two. These medians follow whichever modes still carry the heat, so more scattering can raise them.", "Branches are counted from the lowest at each wavevector.", "The phonons' mesh has 1,890 wavevectors, and a listed mode's share of the heat is that of all its equivalent wavevectors together. The modes nearest Γ also stand for the longer waves that the mesh misses, so their shares, and those of the lowest frequencies, depend on the mesh.", "Tunnelling between branches is in the conductivity, and is left out of the shares of the heat and of the medians.", "The grains' walls are taken to scatter every phonon. The values by axis within one grain have the bulk crystal's tunnelling.", "Wavevectors q are in the reciprocal axes of the conventional cell.", "The remaining notes are on the crystal's structure and ground state.", "The gap in r²SCAN is typically 20 to 30% too narrow, by our tests."], "structure": {"cell": {"a": 6.762, "b": 3.577, "c": 6.035, "beta": 95.77}, "sites": [["Lu", "4i", 0.1795, 0, 0.2278], ["O", "4i", 0.1454, 0, 0.8535], ["O", "4i", 0.4042, 0, 0.5478]], "relaxed_in": "r²SCAN", "starting_structure": "a calculated one from the Alexandria database"}, "values": {"conductivity_W_per_m_K": 21, "conductivity_by_axis_W_per_m_K": {"a": 22, "b": 22, "c": 18}, "isotopically_pure_conductivity_W_per_m_K": 21, "conductivity_in_100_nm_grains_W_per_m_K": 11, "conductivity_by_axis_within_one_100_nm_grain_W_per_m_K": {"a": 13, "b": 12, "c": 9.4}, "frequency_below_which_heat_is_carried_in_100_nm_grains_cm-1": {"50%": 100, "90%": 182}, "percent_of_heat_by_the_lowest_three_branches_in_100_nm_grains": 65, "lattice_thermal_diffusivity_mm2_per_s": 7.7, "isochoric_heat_capacity_MJ_per_m3_K": 2.69, "heat_carriers": {"median_free_path_nm": 69, "median_speed_km_per_s": 2.7, "median_lifetime_ps": 23, "percent_of_heat_capacity_that_carries_half_the_heat": 1.7}, "frequency_below_which_heat_is_carried_cm-1": {"50%": 74, "90%": 153}, "percent_of_heat_by_frequency_cm-1": {"0 to 40": 22, "40 to 60": 16, "60 to 80": 17, "80 to 100": 13, "100 to 120": 10, "120 to 140": 8, "140 to 160": 6, "160 to 180": 3, "180 to 200": 1, "over 200": 5}, "percent_of_heat_by_branch": {"1": 24, "2": 26, "3": 28, "4": 8, "5": 7, "6": 3, "7 to 18": 4}, "modes_that_carry_the_most_heat": [{"branch": 3, "at": "q = (0, 1/15, 0)", "equivalent_wavevectors": 2, "frequency_cm-1": 32, "speed_km_per_s": 5.0, "lifetime_ps": 160, "percent_of_heat": 2.2}, {"branch": 3, "at": "q = (0, 1/15, 1/9)", "equivalent_wavevectors": 4, "frequency_cm-1": 47, "speed_km_per_s": 5.3, "lifetime_ps": 83, "percent_of_heat": 2.1}, {"branch": 3, "at": "q = (0, 0, 1/9)", "equivalent_wavevectors": 2, "frequency_cm-1": 31, "speed_km_per_s": 5.0, "lifetime_ps": 140, "percent_of_heat": 1.8}, {"branch": 3, "at": "q = (1/7, 1/15, 0)", "equivalent_wavevectors": 4, "frequency_cm-1": 51, "speed_km_per_s": 5.2, "lifetime_ps": 57, "percent_of_heat": 1.5}, {"branch": 3, "at": "q = (1/7, 0, 0)", "equivalent_wavevectors": 2, "frequency_cm-1": 39, "speed_km_per_s": 5.7, "lifetime_ps": 75, "percent_of_heat": 1.5}, {"branch": 3, "at": "q = (1/7, 1/15, 1/9)", "equivalent_wavevectors": 4, "frequency_cm-1": 63, "speed_km_per_s": 5.2, "lifetime_ps": 59, "percent_of_heat": 1.3}, {"branch": 2, "at": "q = (0, 1/15, 0)", "equivalent_wavevectors": 2, "frequency_cm-1": 21, "speed_km_per_s": 3.2, "lifetime_ps": 230, "percent_of_heat": 1.2}, {"branch": 2, "at": "q = (0, 0, 1/9)", "equivalent_wavevectors": 2, "frequency_cm-1": 21, "speed_km_per_s": 3.7, "lifetime_ps": 170, "percent_of_heat": 1.2}], "heat_capacity_weighted_anharmonic_linewidth_percent_of_frequency": 1.1, "cubic_forces_at_classical_thermal_displacements_percent_of_harmonic": 17, "four_phonon_percent_of_heat_carrying_phonons_scattering": 3, "tunnelling_percent_of_conductivity": 1}, "ground_state": {"method": "r²SCAN", "program": "dft", "energy_above_hull_meV_per_atom": 25, "magnetic_order": "none"}, "notes_on_the_results": {"notes": ["The conductivity would be 3% higher without four-phonon scattering, and 1% lower in the relaxation-time approximation.", "Our own correction for the longest sound waves, which phono3py's mesh samples poorly, gives 10% of the conductivity.", "By the fitted force constants, the lowest optical mode at Γ is 104 cm⁻¹, moving the atoms mostly along b, with 96% of its kinetic energy on Lu; and the lowest mode of the waves that double the cell, at q = (0, 0, 1/2), is 68 cm⁻¹, moving the atoms mostly along b, with 92% of its kinetic energy on Lu.", "A separate calculation of its harmonic spectrum, by frozen waves, found no imaginary mode at its own wavevectors."]}, "run_times": {"this_property": ["Drawing of randomly displaced supercells: 1 s on 4 vCPUs (AMD EPYC).", "r²SCAN single point, 248 runs: from 6 s (18 atoms, 2×2×2 k-mesh) to 37 s (30 atoms, 18 k-points) on 4 vCPUs (AMD EPYC), summing to 54 min.", "r²SCAN DFPT permittivity and Born charges with their ground state (6 atoms, 128 k-points, further k-points of its own for the field's response): 15 s on 4 vCPUs (AMD EPYC).", "phono3py and FourPhonon, phonon Boltzmann transport with three-phonon scattering and randomly sampled four-phonon processes, after a fit of force constants to given forces (6 atoms, 1,890 three-phonon q-points): 4.6 min on 16 vCPUs (Intel Xeon).", "Together these used 4.9 vCPU-hours."]}}